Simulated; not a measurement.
{"series": "The residual resistivity of CoAl (CsCl type) with defects, about 6 for each 100 of all the crystal's sites", "what_changes": "the defect", "about": "These values are gathered from the members' own records, and the series may have further members that aren't given here. A pair of members is compared in the methods that have both. The methods disagree on it if two put it in opposite orders, each by more than any stated margin, and it's otherwise too close to tell if one is within that margin. Signs are counted likewise. A percentage is null where the mean size is within the margin. Agreement between methods doesn't show that they're right.", "quantities": [{"quantity": "the residual resistivity, in µΩ·cm", "methods_and_checks": [{"for": ["Al on sites of Co", "Co on sites of Al", "vacancies on sites of Al", "vacancies on sites of Co"], "about": "The Kubo–Greenwood formula on plane-wave DFT in VASP, with our own extrapolation from an added scattering rate η to none, in three random supercells of about 200 sites, with their atoms at rest after relaxations by a learned potential and then PBEsol. The cells' scatter leaves a value unsure by several per cent or more, in all the methods alike, so close members' order is unsure. We didn't calculate whether a crystal would hold so much disorder. We compared about 680 of our results with about 3 defects for each 100 sites, in PBEsol, with the dilute limit by another method and program, which they needn't match exactly. In hosts with ample carriers, about 530 defects with no spin gave a median of 0.99 times that limit, with four fifths between 0.78 and 1.22 times, and all between 0.3 and 2.5. Another 70 weak scatterers, whose limit is under 5 µΩ·cm, gave 0.8 to 2.3 times, and 34 that were run with spin 0.2 to 1.9. In semimetals and other hosts with few carriers, 46 gave 0.1 to 3.3 times. That leaves out the cases that we call unresolved and ten whose guests lay in another place, and no larger amount was compared. The functionals share these errors, so their spread is no bound on them. This method narrowly passed its lab check on crystals. r²SCAN (or PBEsol, for three with moments) was off by a factor of 1.32 on average, where our limit for passing is 1.35, against the measured residual resistivities of 21 crystals with 2 to 26% of vacancies or solutes. It gave 0.6 to 1.3 times the measured value, but 3.5 times for one nitride whose perfect crystal is unstable. It put in the right order all ten pairs that differ only in amount, and whose measured values differ by over 20%. None had interstitials or exchanged atoms, and none was of NiAl, TiN, Ru, Mo, Rh or Ir."}, {"for": ["C between the sites", "O between the sites"], "about": "The Kubo–Greenwood formula on plane-wave DFT in VASP, with our own extrapolation from an added scattering rate η to none, in three random supercells of about 200 sites, with their atoms at rest after relaxations by a learned potential and then PBEsol. That potential alone chose the place between the sites. The cells' scatter leaves a value unsure by several per cent or more, in all the methods alike, so close members' order is unsure. We didn't calculate whether a crystal would hold so much disorder. We compared about 680 of our results with about 3 defects for each 100 sites, in PBEsol, with the dilute limit by another method and program, which they needn't match exactly. In hosts with ample carriers, about 530 defects with no spin gave a median of 0.99 times that limit, with four fifths between 0.78 and 1.22 times, and all between 0.3 and 2.5. Another 70 weak scatterers, whose limit is under 5 µΩ·cm, gave 0.8 to 2.3 times, and 34 that were run with spin 0.2 to 1.9. In semimetals and other hosts with few carriers, 46 gave 0.1 to 3.3 times. That leaves out the cases that we call unresolved and ten whose guests lay in another place, and no larger amount was compared. The functionals share these errors, so their spread is no bound on them. This method narrowly passed its lab check on crystals. r²SCAN (or PBEsol, for three with moments) was off by a factor of 1.32 on average, where our limit for passing is 1.35, against the measured residual resistivities of 21 crystals with 2 to 26% of vacancies or solutes. It gave 0.6 to 1.3 times the measured value, but 3.5 times for one nitride whose perfect crystal is unstable. It put in the right order all ten pairs that differ only in amount, and whose measured values differ by over 20%. None had interstitials or exchanged atoms, and none was of NiAl, TiN, Ru, Mo, Rh or Ir."}], "members": [{"member": "Al on sites of Co", "note": "In r²SCAN the cells differ so much that the value is over 15% unsure. Its moments are collinear, in the lowest order of one or two starts, and its electrons' spins never flip. Unaligned moments or spin–orbit coupling could raise the value. r²SCAN tends to overestimate metals' moments. ", "PBEsol": 73.1, "r²SCAN": 72.4, "LDA": 72.3}, {"member": "C between the sites", "note": "Its moments began parallel, and its electrons' spins never flip. Unaligned moments or spin–orbit coupling could raise the value. r²SCAN tends to overestimate metals' moments. The methods differ by over 30%. A relaxation stopped early, with forces of up to 0.43 eV/Å and pressures of up to 0.5 GPa.", "PBEsol": 104.0, "r²SCAN": 87.7, "LDA": 129.0}, {"member": "Co on sites of Al", "note": "In LDA a higher range of η moves the value by over 20%. Its moments began parallel, and its electrons' spins never flip. Unaligned moments or spin–orbit coupling could raise the value, perhaps severalfold, as in r²SCAN one spin conducts 9 times as well as the other. r²SCAN tends to overestimate metals' moments.", "PBEsol": 90.4, "r²SCAN": 89.6, "LDA": 96.7}, {"member": "O between the sites", "PBEsol": 167.0, "r²SCAN": 141.0, "LDA": 164.0}, {"member": "vacancies on sites of Al", "note": "Its moments began parallel, and its electrons' spins never flip. Unaligned moments or spin–orbit coupling could raise the value. r²SCAN tends to overestimate metals' moments. A relaxation stopped early, with forces of up to 0.26 eV/Å and pressures of up to 0.2 GPa.", "PBEsol": 50.5, "r²SCAN": 56.5, "LDA": 51.0}, {"member": "vacancies on sites of Co", "note": "In PBEsol and LDA the cells differ so much that the value is over 15% unsure. Its moments began parallel, and its electrons' spins never flip. Unaligned moments or spin–orbit coupling could raise the value. r²SCAN tends to overestimate metals' moments. ", "PBEsol": 75.1, "r²SCAN": 77.5, "LDA": 75.0}], "agreement": {"margin": 2.0, "all methods": {"on_each_member's_sign": {"agree": 6, "disagree": 0}, "on_each_pair's_order": {"agree": 13, "disagree": 0, "too_close_to_tell": 2}}, "r²SCAN against PBEsol": {"on_each_member's_sign": {"agree": 6, "disagree": 0}, "on_each_pair's_order": {"agree": 13, "disagree": 0, "too_close_to_tell": 2}, "mean_difference": -5.9, "mean_absolute_difference_as_percent_of_the_mean_size": 9.3, "mean_absolute_difference_in_changes_between_members_as_percent_of_their_mean_size": 31.3}, "LDA against PBEsol": {"on_each_member's_sign": {"agree": 6, "disagree": 0}, "on_each_pair's_order": {"agree": 14, "disagree": 0, "too_close_to_tell": 1}, "mean_difference": 4.65, "mean_absolute_difference_as_percent_of_the_mean_size": 6.4, "mean_absolute_difference_in_changes_between_members_as_percent_of_their_mean_size": 23.4}}}]}